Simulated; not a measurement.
{"formula": "Rb3Nb2S11", "space_group": "P2_1/c", "property": "refractive index and optical absorption", "method": {"name": "r²SCAN+rVV10 by independent particles, moved to HSE06's gap, without excitons, local fields, phonons or spin–orbit coupling", "program": "dft", "known_error": "In our tests on 54 crystals with direct gaps over 1.2 eV, it missed the refractive index measured below the gap by 3% on average, while Abbe numbers were about a quarter too high, and absorption near the edge was often only half the measured."}, "notes": ["The onsets share the error of HSE06's gap. In our tests on 150 semiconductors to which it gave 1 to 4 eV, HSE06 missed the measured gap by 0.3 eV on average, and was up to about 1 eV too narrow in ionic ones.", "The remaining notes are on the crystal's structure and ground state.", "The gap in r²SCAN+rVV10 is typically 20 to 30% too narrow, by our tests."], "structure": {"cell": {"a": 11.738, "b": 7.973, "c": 19.13, "beta": 104.83}, "sites": [["Rb", "4e", 0.0051, 0.1707, 0.3414], ["Rb", "4e", 0.2313, 0.1839, 0.1159], ["Rb", "4e", 0.4548, 0.148, 0.356], ["Nb", "4e", 0.1994, 0.7316, 0.995], ["Nb", "4e", 0.2873, 0.6344, 0.3357], ["S", "4e", 0.0038, 0.1254, 0.5151], ["S", "4e", 0.0796, 0.5126, 0.4529], ["S", "4e", 0.1023, 0.7268, 0.8382], ["S", "4e", 0.2002, 0.6069, 0.7763], ["S", "4e", 0.2247, 0.081, 0.762], ["S", "4e", 0.2583, 0.0536, 0.4712], ["S", "4e", 0.2548, 0.0059, 0.9497], ["S", "4e", 0.2623, 0.7359, 0.6137], ["S", "4e", 0.3752, 0.6359, 0.9603], ["S", "4e", 0.4771, 0.7137, 0.3127], ["S", "4e", 0.4885, 0.5618, 0.4027]], "relaxed_in": "r²SCAN+rVV10", "starting_structure": "a measured one from the Crystallography Open Database"}, "values": {"refractive_index_at_long_wavelengths": 2.32, "electronic_permittivity": 5.4, "refractive_index_at_589_nm": 2.55, "refractive_index_at_589_nm_by_polarisation": {"at 42° from c": 2.48, "along b": 2.55, "at 27° from a": 2.63}, "birefringence_at_long_wavelengths": 0.131, "birefringence_at_589_nm": 0.141, "abbe_number": null, "onset_of_direct_absorption_at_1_per_μm_eV": 2.38, "onset_above_band_gap_eV": 0.01, "onset_of_direct_absorption_at_10_per_μm_eV": 2.87, "direct_absorption_at_589_nm_per_μm": 0, "efficiency_of_an_ideal_solar_cell_0.5_μm_thick_by_direct_absorption_percent": 14.7}, "ground_state": {"method": "r²SCAN+rVV10", "program": "dft", "energy_above_hull_meV_per_atom": 0, "magnetic_order": "none"}, "notes_on_the_results": {"notes": ["Every transition is moved up by 0.66 eV, which makes the least direct gap 2.38 eV, as in HSE06. That is also its band gap, to within 0.02 eV.", "The transition across r²SCAN+rVV10's least direct gap, at Γ, is weak: its Kane energy 2|p|²/m is 0.11 eV, as a mean over polarisations. The first transition at that point whose mean Kane energy is 1 eV or more lies 1.52 eV higher.", "The polarisations' onsets lie close together: their spread, from where one reaches 1 per μm to where all do, is 0.04 eV.", "Up to 9 eV, the mean ε₂, smoothed by 0.1 eV, has peaks of 5.9 at 4.5 eV and 5.8 at 6.7 eV.", "The mean index rises by 0.1755 from 656 to 486 nm, for an Abbe number of 8.9, which doesn't count, since the crystal absorbs at or near those wavelengths.", "Sunlight (AM1.5G) offers 7.9 mA/cm² above the band gap of 2.37 eV, of which a film 500 nm thick on a mirror, with no reflection at its front, absorbs 7.7. With only the radiative loss of a perfect absorber with that gap, a film's efficiency would be 14.7%."]}, "run_times": {"this_property": ["HSE06 single point with band energies (64 atoms, 4 k-points, bands at 7 k-points): 3.2 min on 32 vCPUs (Intel Xeon).", "r²SCAN+rVV10 single point with independent-particle optics (64 atoms, 12 k-points, 585 bands, k·p interpolation between the k-points): 2.7 min on 16 vCPUs (Intel Xeon).", "r²SCAN+rVV10 single point with independent-particle optics (64 atoms, 12 k-points, 1 k-point for the optics, 153 empty bands): 2.5 min on 16 vCPUs (Intel Xeon).", "Together these used 3.1 vCPU-hours."]}}